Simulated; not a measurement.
{"formula": "Ag5VS4Cl2", "space_group": "Amm2", "property": "effective masses", "method": {"name": "r²SCAN without spin–orbit coupling or phonons, as the bare bands' conductivity masses, averaged over each edge's carriers at 300 K", "program": "The DFT code and BoltzTraP2 26.3.1"}, "notes": ["A carrier's mass is the harmonic mean over directions.", "The distance to the next band is the least at one k-point, among the states within 0.1 eV of the edge.", "Coordinates of k are in the reciprocal axes of the conventional cell.", "The remaining notes are on the crystal's structure and ground state.", "r²SCAN puts Cu's and Ag's filled d levels too high, so such a compound's gap is typically 0.6 to 1.1 eV too narrow, and can close."], "caution": "Some of these results are doubtful; see the notes after them.", "values": {"electron_mass_mₑ": 0.56, "electron_masses_by_direction_mₑ": {"along b": 0.26, "along c": 0.89, "along a": 2.5}, "electron_density_of_states_mass_mₑ": 0.75, "effective_density_of_conduction_states_at_300_K_per_cm3": 1.6e+19, "conduction_bottom_at": "zone-boundary point k = (0, 1, 0)", "distance_to_the_next_conduction_band_eV": 0.21, "hole_mass_mₑ": 0.71, "hole_masses_by_direction_mₑ": {"along b": 0.29, "along a": 2.4, "along c": 2.9}, "hole_density_of_states_mass_mₑ": 1.4, "effective_density_of_valence_states_at_300_K_per_cm3": 4.3e+19, "valence_top_at": "zone-boundary point k = (0, 1, 0)", "distance_to_the_next_valence_band_eV": 0.07}, "structure": {"cell": {"a": 7.333, "b": 11.368, "c": 6.237}, "sites": [["Ag", "2a", 0, 0, 0], ["Ag", "8f", 0.2898, 0.1813, 0.4903], ["V", "2b", 0.5, 0, 0.0601], ["S", "4c", 0.2589, 0, 0.2631], ["S", "4e", 0.5, 0.1538, 0.8526], ["Cl", "4d", 0, 0.1785, 0.7374]], "relaxed_in": "r²SCAN", "starting_structure": "a calculated one, made by putting other elements into a structure from the Materials Project or the Crystallography Open Database and relaxing it with the learned potential PET-OMat"}, "ground_state": {"method": "r²SCAN", "program": "dft", "energy_above_hull_meV_per_atom": 10, "magnetic_order": "none"}, "notes_on_the_results": {"notes": ["The gap of these bands, 0.66 eV, is well under HSE06's with spin–orbit coupling, 1.24, so a light band's mass is probably too light."], "on_the_method": {"known_error": "These bands' gap is far from HSE06's, which our tests don't cover, and a light band's mass can then be off by a factor of two or more."}}, "run_times": {"this_property": ["r²SCAN single point with band energies (12 atoms, 90 k-points, bands at 51 k-points): 35 s on 4 vCPUs (Intel Xeon).", "r²SCAN single point with band energies, 5 runs (12 atoms, 90 k-points): from 13 s (bands at 76 k-points) to 67 s (bands at 320 k-points) on 16 vCPUs, summing to 2.5 min.", "BoltzTraP2, band interpolation and Boltzmann transport (12 atoms, 5 bands, 553 irreducible k-points): 20 s on 4 vCPUs (Intel Xeon).", "Together these used 44 vCPU-minutes."]}}